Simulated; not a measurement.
{"formula": "AuIrS4", "space_group": "P2/m", "property": "band gap under pressure", "method": {"name": "r²SCAN, from cells of slightly less and more volume with the shape and atoms relaxed, at 0 K", "program": "dft", "known_error": "In our tests of r²SCAN on nine mostly stiff crystals without moments, the gap's dE/d ln V was on average 1.0 eV from the measured one and its dE/dP 7 meV per GPa, though a soft crystal's error per GPa can be many times that."}, "notes": ["The slopes leave out spin–orbit coupling, which can change them."], "caution": "Some of these results are doubtful; see the notes after them.", "structure": {"cell": {"a": 4.545, "b": 3.564, "c": 7.016, "beta": 91.59}, "sites": [["Au", "1a", 0, 0, 0], ["Ir", "1f", 0, 0.5, 0.5], ["S", "2m", 0.3108, 0, 0.4078], ["S", "2n", 0.1973, 0.5, 0.8167]], "relaxed_in": "r²SCAN", "starting_structure": "a guess, made by putting other elements into another crystal's structure, and relaxing or resizing it with learned potentials"}, "values": {"gap_slope_with_pressure_meV_per_GPa": -26.1, "gap_slope_with_log_volume_eV": 1.65, "least_direct_gap_slope_with_log_volume_eV": -0.75, "hydrostatic_bulk_modulus_GPa": 63.2}, "ground_state": {"method": "r²SCAN", "program": "dft", "energy_above_hull_meV_per_atom": 0, "band_gap_eV": 0.62, "band_gap_with_spin_orbit_eV": 0.65, "magnetic_order": "none"}, "notes_on_the_results": {"notes": ["With 2% less and more volume (steps of 0.02 in ln V), and the shape and atoms relaxed, the pressure changes by +1.31 and −1.21 GPa, which is a bulk modulus of 63.2 GPa. Each 1% of volume changes a by 0.46%, b by 0.11% and c by 0.42%, and the angles too.", "The r²SCAN gap changes by −36 meV when squeezed and by +30 meV when stretched, so dE/d ln V is 1.65 eV and dE/dP is −26.1 meV per GPa.", "The least direct gap changes by +15 meV when squeezed and by −15 meV when stretched, so its dE/d ln V is −0.75 eV and its dE/dP is 11.8 meV per GPa.", "A slope of under 1 eV in the volume is within the method's error, so even its sign is unsure.", "The remaining notes are on the crystal's structure and ground state.", "At its size, the gap in r²SCAN is typically 20 to 40% too narrow, by our tests, and can be under half the real one."]}, "run_times": {"this_property": ["r²SCAN relaxation in a fixed cell, 7 runs (6 atoms, 336 k-points): from 3 s (2 steps) to 50 s (5 steps) on 16 vCPUs, summing to 1.7 min.", "r²SCAN single point with band energies, 3 runs (6 atoms): from 5 s (180 k-points, bands at 74 k-points) to 6 s (180 k-points, bands at 81 k-points) on 4 vCPUs (AMD EPYC), summing to 17 s.", "Together these used 29 vCPU-minutes."]}}